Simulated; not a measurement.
{"property": "energy of a planar fault", "host": "Rh", "host_structure": "fcc", "fault": "intrinsic stacking fault on (1 1 1)", "series": ["The intrinsic stacking fault on (1 1 1) in fcc crystals", "Planar faults in fcc Rh"], "definition": "The energy is the excess over the perfect crystal, for each unit of the fault's area.", "method": "r²SCAN, with plane waves and PAW, in a periodic cell of 11 atoms with no vacuum, and one fault in its 24 Å. The stacking defines the structure, so none was searched for. The atoms and the cell relaxed along the normal, keeping the threefold symmetry. The plane waves faded out smoothly about a cutoff of 450 eV, with Gaussian smearing of 0.2 eV, and energies are taken to zero width. It was relaxed on 23×23×3 k-points, and its energy is on 41×41×5. The DFT code's search for lower electronic states ran on each final structure, and included magnetic ones. PBEsol, RPBE and LDA repeated it as single points on r²SCAN's structures, at 360, 360 and 360 eV. The structures were scaled by 0.995 for PBEsol, 1.014 for RPBE and 0.988 for LDA, which brings the pure host to that functional's own volume. There is no spin–orbit coupling, and no vibration or temperature. Neighbours are listed out to 3.28 Å, or to 1.22 times the nearest one's distance if that is more.", "known_errors": "Against measured intrinsic faults in eight fcc metals, three of them from compilations, the median error was 7% (11 mJ/m²) in r²SCAN, 9% in PBEsol and 21% in RPBE. Other stackings weren't checked, nor any hcp metal but Co. Cells half as long again moved 14 faults' energies by 1.2 mJ/m² (0.5%) on average, and at most by 9 (2.5%). A metal's expansion is an estimate, corrected by the finer mesh's stress and a guessed stiffness, and can differ by 0.05 Å from its relaxed structure's.", "fault_energy_mJ_per_m2": {"r2SCAN": 248, "PBEsol": 224, "RPBE": 194, "LDA": 235}, "agreement": "The methods agree on the sign. They span 54, or 24% of their mean size.", "at_the_fault_r2SCAN": {"energy_for_each_cell_of_the_plane_meV": 97.0, "area_of_that_cell_ang2": 6.26, "on_the_coarser_mesh_mJ_per_m2": 248, "expansion_along_the_normal_ang": 0.0, "before_relaxing_mJ_per_m2": 253, "layers_by_cubic_or_hexagonal_stacking": "ccccchhcccc", "nearest_inequivalent_atoms": [{"element": "Rh", "height_ang": -5.49, "stacking": "cubic", "neighbours_ang": "3 Rh at 2.683, 9 Rh at 2.688", "bader_charge_e": 0.0}, {"element": "Rh", "height_ang": -3.3, "stacking": "cubic", "neighbours_ang": "6 Rh at 2.684, 6 Rh at 2.688", "bader_charge_e": 0.01}, {"element": "Rh", "height_ang": -1.11, "stacking": "hexagonal", "neighbours_ang": "9 Rh at 2.687, 3 Rh at 2.702", "bader_charge_e": -0.01}]}, "perfect_crystal_r2SCAN": {"space_group": "Fm-3m (225)", "unstrained_cell_to_which_the_indices_refer": {"a_ang": 3.801, "b_ang": 3.801, "c_ang": 3.801, "alpha": 90.0, "beta": 90.0, "gamma": 90.0}, "bulk_modulus_at_fixed_shape_and_sites_GPa": 281, "atoms": [{"element": "Rh", "neighbours_ang": "12 Rh at 2.688", "bader_charge_e": 0.0}]}, "structure_r2SCAN": {"space_group": "P-3m1 (164)", "cell_ang": [[2.688, 0.0, 0.0], [1.344, 2.328, 0.0], [0.0, 0.0, 24.144]], "atoms_ang": ["Rh 0.000 0.000 -0.002", "Rh 2.688 1.552 2.193", "Rh 1.344 0.776 4.388", "Rh 0.000 0.000 6.584", "Rh 2.688 1.552 8.773", "Rh 1.344 0.776 10.964", "Rh 2.688 1.552 13.177", "Rh 1.344 0.776 15.368", "Rh 0.000 0.000 17.557", "Rh 2.688 1.552 19.753", "Rh 1.344 0.776 21.948"]}, "run_times": ["r²SCAN relaxation of the perfect crystal, in the DFT code (1 atoms): 13 s on 8 vCPUs (AMD EPYC).", "r²SCAN relaxation of a fault, with single points of it and of the perfect crystal, in the DFT code (11 atoms): 267 s on 16 vCPUs (AMD EPYC).", "PBEsol search for the perfect crystal's volume, in the DFT code (1 atoms): 7 s on 8 vCPUs (AMD EPYC).", "PBEsol single points on r²SCAN's structures, in the DFT code (11 atoms): 112 s on 16 vCPUs (AMD EPYC).", "RPBE search for the perfect crystal's volume, in the DFT code (1 atoms): 8 s on 8 vCPUs (AMD EPYC).", "RPBE single points on r²SCAN's structures, in the DFT code (11 atoms): 99 s on 16 vCPUs (AMD EPYC).", "LDA search for the perfect crystal's volume, in the DFT code (1 atoms): 5 s on 8 vCPUs (AMD EPYC).", "LDA single points on r²SCAN's structures, in the DFT code (11 atoms): 84 s on 16 vCPUs (AMD EPYC)."]}